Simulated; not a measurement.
{"property": "binding of a point defect to a dislocation", "host": "AlSb", "host_structure": "zinc-blende", "dislocation": "90° Shockley partial", "burgers_vector": "1/6⟨112⟩, 2.52 Å long", "line": "⟨110⟩", "glide_plane": "{111}", "core": "Al core", "form": "glide set, with the double-period reconstruction", "defect": "Al vacancy", "series": ["Substitutes for Al, and its vacancy, at the 90° Shockley partial (Al core; double period) in AlSb, by defect", "Al vacancy at the dislocations of AlSb, by dislocation"], "definition": "The defect's energy in the perfect crystal less that at its best place found at the core, each over the same cell without it, so that a positive value means attraction. The defect is defined by the atoms added and removed, and may take any shape. The main value has the Fermi level at the middle of each method's own gap, and on each side the charge that HSE06 makes stable there, among those found. The cores' own bands keep their filling.", "cell": "A periodic cell of 576 atoms, 17.5 Å long along the line, has two straight dislocations of opposite sign, joined by a ribbon of intrinsic stacking fault. Each lies 21 Å from the nearest other, and the cell was strained to cancel its mean stress, except along the line. The two cores are chemically unlike, and can carry opposite charges, which shifts each one's electrostatic potential. One dislocation takes the defect.", "method": "Plane-wave PAW DFT in our DFT code, at 0 K, with no vibrations or spin–orbit coupling. Every run has a cutoff of 330 eV (the middle of its fade, and below the program's default for many elements), with our DFT code's larger frozen core for Sb, and Gaussian smearing of 0.01 eV. r²SCAN relaxed the structures, at its own lattice. The values in HSE06 and a dielectric-dependent r²SCAN hybrid (9.7% exact exchange, which is 1/ε∞ in r²SCAN) are single points on those. Each supercell's energy follows our DFT code's search for lower electronic states, magnetic ones included. The reference is a perfect supercell of 576 atoms with the same length along the line. Forces are under 0.02 eV/Å, at the k-point (¼, ¼, ¼). Charged cells have Kumagai and Oba's correction, with r²SCAN's static permittivity (a mean of 11.6), and the two cells are aligned by the potential at the atoms farthest from the cores. A charge counts only where our own test finds its carriers bound to the defect, and not spread through the cell or along a core. A carrier that only a hybrid's own relaxation would trap is missed.", "search": "At the core the learned potential PET-MAD made 64 relaxations, from unlike sites and from random leaps. At each charge of the main search another learned potential relaxed 44 starts. In 192 more in all, a neighbour had filled the vacancy. DFT relaxed 30 structures: the lowest of those and some sites picked for their strain or bonding, and at other charges its own lowest and some with a bond opened, and some for their likeness to the crystal's best. The perfect crystal was searched likewise, with 7 in DFT.", "known_errors": "This kind of calculation missed its small check against measurements. In Si, r²SCAN binds neutral O 44% and neutral B 90% more strongly than measured, and neutral Au 53% more weakly, though measurements average over sites. A weaker check of sites, mostly against images of nitride alloys, passed with 9 of 10: in eight cases in GaN, AlN and diamond (four from one experiment) r²SCAN puts the solute on the observed side of the core, as its size alone would, and in GaN it picks the dislocation that gathers more Al, but not the one that gathers more Mg. Binding energies in other hosts, and the charge levels, are unchecked. In 15 repeats, a cell with 1.8 times the atoms changed r²SCAN's binding by 0.025 eV (3%) on average, and by up to 0.08 eV (20%) for a charged dopant in GaAs. In 5, a longer line changed it by 0.016 eV (1%) on average. In 29 random cases, two searches from different seeds, one twice as wide and neither with exchanges of atoms, gave main values within 0.05 eV in 25. For a vacancy and an interstitial in SiC they differed by 0.6 and 0.7 eV (19 and 66%). In 6 cases the energy at some charge differed by over 0.1 eV, so the other charges and the levels are less sure. On 67 bindings in 14 semiconductors, r²SCAN in VASP differed by 0.024 eV (2%) on average, and at most by 0.18 eV (43%), for Cu in InP. That leaves out five in which VASP ended in another spin state, and those in which it gave no value. In 58 tests of r²SCAN, PBEsol and RPBE on small cells, these settings gave forces within 0.5% of those at 600 eV with the default cores.", "doubts": ["A charged defect's binding here includes the electrostatic potential of a charged line, which depends on the distance to the other core, and in a real crystal on its screening."], "charge": {"at_the_core": 1, "in_the_perfect_crystal": -2}, "binding_energy_eV": {"r²SCAN": 1.22, "HSE06": 1.45, "dielectric-dependent r²SCAN hybrid": 1.33}, "agreement": "All find attraction. They span 0.23 eV, or 17% of their mean size.", "by_charge": {"+3": {"r²SCAN at the core": "2 Al + 2 Sb at 2.00–2.64 Å from the defect's middle, 0.0 μB, but not stable while the clean core is neutral, so the core itself may hold these carriers", "r²SCAN in the perfect crystal": "not calculated"}, "+2": {"r²SCAN at the core": "3 Sb + 1 Al at 2.20–2.90 Å from the defect's middle, 1.0 μB, but not stable while the clean core is neutral, so the core itself may hold these carriers", "r²SCAN in the perfect crystal": "not calculated"}, "+1": {"r²SCAN at the core": "3 Sb + 1 Al at 2.28–2.91 Å from the defect's middle, 0.0 μB", "r²SCAN in the perfect crystal": "2 Al + 1 Sb at 2.14–2.39 Å from the defect's middle, 0.0 μB, and metastable, as freeing carriers to a band gains 0.21 eV"}, "0": {"r²SCAN at the core": "3 Sb + 1 Al at 2.23–2.67 Å from the defect's middle, 1.0 μB", "r²SCAN in the perfect crystal": "4 Sb at 2.51–2.53 Å from the defect's middle, 3.0 μB", "binding_eV": {"r²SCAN": 1.88, "HSE06": 1.99}}, "−1": {"r²SCAN at the core": "3 Sb + 1 Al at 2.23–2.62 Å from the defect's middle, 0.0 μB", "r²SCAN in the perfect crystal": "4 Sb at 2.42–2.47 Å from the defect's middle, 0.0 μB", "binding_eV": {"r²SCAN": 1.41, "HSE06": 1.55}}, "−2": {"r²SCAN at the core": "changes the other dislocation's bonds, probably by passing carriers to it", "r²SCAN in the perfect crystal": "4 Sb at 2.38–2.56 Å from the defect's middle, 1.0 μB"}, "−3": {"r²SCAN at the core": "changes the other dislocation's bonds, probably by passing carriers to it", "r²SCAN in the perfect crystal": "4 Sb at 2.38 Å from the defect's middle, 0.0 μB"}}, "charge_levels": {"about": "Transitions between the charges that count, in eV above the perfect crystal's valence edge, so with no shallow, hydrogen-like ones. HSE06 has only the charges that r²SCAN makes stable, or nearly so, in or near its gap, at the core or in the crystal. The core's are given only within the window in which the clean core stays neutral, as judged by the clean array's bands and by opening a bond to trap two carriers.", "r²SCAN": {"crystal's_gap": 1.52, "in_the_perfect_crystal": {"0/−1": 0.31, "−1/−2": 0.53, "−2/−3": 0.8}, "window": [0.31, 0.85], "at_the_core": {"+1/0": 0.77, "0/−1": 0.78}, "binding_eV_with_the_Fermi_level_at_the_window's_ends": [2.34, 1.05]}, "HSE06": {"crystal's_gap": 1.79, "in_the_perfect_crystal": {"+1/0": 0.23, "0/−1": 0.48, "−1/−2": 0.64, "−2/−3": 0.94}, "window": [0.37, 1.15], "at_the_core": {"+1/−1": 0.97}, "binding_eV_with_the_Fermi_level_at_the_window's_ends": [2.66, 0.83]}}, "structures_in_r²SCAN": {"about": "Of the main states. Atoms are given in Å from the middle of the defect, with z along the line, and at the core y normal to {111}. The crystal's nearest neighbours are 2.68 Å apart.", "clean_core": {"period_ang": 8.74, "in_8.74_ang_of_line": {"rings_of_3_4_5_or_7_atoms": {"5": 4, "7": 8}, "atoms_without_their_four_usual_neighbours": {"Al bonded to 1 Al and 3 Sb": 4}}, "shortest_and_longest_bonds_ang": {"Al–Sb": [2.62, 2.8], "Al–Al": [2.6, 2.6]}, "least_and_greatest_bond_angle_deg": [91, 136]}, "at_the_core": {"ang_from_the_core's_middle": 0.8, "side": "level with its middle", "clean_site's_Voronoi_volume_percent_over_the_crystal's": -2.8, "clean_site's_neighbours": {"Al": 1, "Sb": 3}, "electron's_potential_energy_at_the_clean_site_over_the_far_atoms'_eV": 0.82, "nearest_atoms": "3 Sb + 1 Al at 2.28–2.91 Å from the defect's middle", "ang_off_its_site": 0.07, "host_atoms_that_moved_over_0.3_bonds": 2, "moment_added_to_the_cell_muB": 0.0, "charge_correction_eV": 0.06, "atoms": ["Sb 0.85 -0.88 -1.93", "Al -1.94 -0.07 -1.51", "Sb 0.70 2.28 0.66", "Sb 0.74 -0.92 2.66", "Sb -3.27 -1.02 0.67", "Al -2.09 -0.06 2.89", "Al -0.32 3.47 -1.46", "Al 3.57 -0.09 -1.45", "Al 0.80 -3.57 -1.57", "Sb -2.78 2.50 -1.53", "Al -0.36 3.51 2.72", "Sb 0.74 2.58 -3.77", "Al 3.64 -0.07 2.88", "Al 3.01 3.48 0.68", "Al 1.41 0.04 -4.46", "Al 0.78 -3.63 2.90", "Sb -2.81 2.53 2.89"]}, "in_the_perfect_crystal": {"nearest_atoms": "4 Sb at 2.38–2.56 Å from the defect's middle", "ang_off_its_site": 0.0, "host_atoms_that_moved_over_0.3_bonds": 0, "moment_added_to_the_cell_muB": 1.0, "charge_correction_eV": 0.24, "atoms": ["Sb -2.23 -0.82 -0.05", "Sb 0.03 2.38 -0.06", "Sb 1.15 -0.82 1.93", "Sb 1.20 -0.85 -2.10", "Al -1.18 3.49 2.04", "Al -3.69 -0.06 2.04", "Al 0.08 -0.06 4.24", "Al -3.74 -0.05 -2.08", "Al -2.55 -3.44 0.01", "Al 2.40 3.55 0.01", "Al 3.66 -0.05 2.22", "Al -1.20 3.55 -2.08", "Al 1.27 -3.44 2.22", "Al 1.23 -3.52 -2.13", "Al 3.73 0.02 -2.13", "Al -0.02 0.01 -4.32"]}}, "run_times": ["r²SCAN relaxation of the host alone in the dipole's cell, with a search for lower electronic states, in our DFT code (576 atoms): 659 s on 32 vCPUs (AMD EPYC).", "a search of a defect's sites and shapes, with the learned potential PET-MAD, 2 runs (576 atoms): 131 to 319 s each on 16 vCPUs (AMD EPYC, Intel Xeon).", "r²SCAN relaxation of the defect in the dipole's cell, with a search for lower electronic states, in our DFT code, 30 runs (575 atoms): 36 to 98 s each on one H100.", "relaxations with a learned potential, and not DFT, 23 runs (575 atoms): 2 to 13 s each on one shared H100.", "HSE06 single point of the defect in the dipole's cell, with a search for lower electronic states, in our DFT code, 6 runs (575 atoms): 65 to 71 s each on one H100.", "HSE06 single point of the host alone in the dipole's cell, with a search for lower electronic states, in our DFT code (576 atoms): 63 s on one H100.", "r²SCAN relaxation of carriers that the clean core traps, in the dipole's cell, with a search for lower electronic states, in our DFT code, 2 runs (576 atoms): 35 to 84 s each on one H100.", "HSE06 single point of carriers that the clean core traps, in the dipole's cell, with a search for lower electronic states, in our DFT code (576 atoms): 69 s on one H100.", "dielectric-dependent r²SCAN hybrid single point of the defect in the dipole's cell, with a search for lower electronic states, in our DFT code (575 atoms): 91 s on one H100.", "dielectric-dependent r²SCAN hybrid single point of the host alone in the dipole's cell, with a search for lower electronic states, in our DFT code (576 atoms): 90 s on one H100.", "r²SCAN relaxation of the host alone in the perfect supercell, with a search for lower electronic states, in our DFT code (576 atoms): 31 s on one H100.", "r²SCAN relaxation of the defect in the perfect supercell, with a search for lower electronic states, in our DFT code, 7 runs (575 atoms): 35 to 540 s each on one H100.", "HSE06 single point of the defect in the perfect supercell, with a search for lower electronic states, in our DFT code, 5 runs (575 atoms): 61 to 90 s each on one H100.", "HSE06 single point of the host alone in the perfect supercell, with a search for lower electronic states, in our DFT code (576 atoms): 67 s on one H100.", "dielectric-dependent r²SCAN hybrid single point of the defect in the perfect supercell, with a search for lower electronic states, in our DFT code (575 atoms): 98 s on one H100.", "dielectric-dependent r²SCAN hybrid single point of the host alone in the perfect supercell, with a search for lower electronic states, in our DFT code (576 atoms): 93 s on one H100."]}